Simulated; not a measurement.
{"formula": "MgZrZnIn", "space_group": "Pmmm", "property": "surface energy and work function", "of": {"face": "(1 0 0)", "terminations": ["MgZr, with ZnIn at 2.09 Å beneath it as cut", "ZnIn, with MgZr at 2.09 Å beneath it as cut"]}, "method": {"name": "r²SCAN on a slab", "program": "dft", "known_error": "In our r²SCAN tests, work functions were 0.2 eV too low on average and up to 0.7 (37 faces of 16 crystals), and five elements' mean surface energies within 21% of measurement; compounds' are untested."}, "notes": ["The surface stress is rough: in our test on one face of a metal, it went from 0.8 to 1.9 N/m with the mesh and the thickness.", "The cut breaks 10.7 Mg–In (3.01 Å), 10.7 Mg–Zn (3.01 Å), 10.7 Zr–In (3.01 Å) and 10.7 Zr–Zn (3.01 Å) bonds per nm², for the two new faces together.", "The slab's two sides differ, so its energy and stress are their means, and any pair of numbers is in the order of the terminations.", "The slab is bare and stoichiometric. A learned potential (PET-OMat) chose its cut and starting positions, from which r²SCAN relaxed it, with its middle held. A reconstruction may have been missed, and no other thickness was tried."], "values": {"mean_surface_energy_J_per_m2": 1.63, "work_function_eV": [4.06, 3.88], "mean_tensile_surface_stress_averaged_over_directions_N_per_m": 0.1, "outer_atoms_move_out_from_slab_middle_A": [{"Mg": 0.14, "Zr": -0.14}, {"Zn": -0.3, "In": -0.04}]}, "structure": {"cell": {"a": 4.175, "b": 4.326, "c": 4.336}, "sites": [["Mg", "1a", 0, 0, 0], ["Zr", "1g", 0, 0.5, 0.5], ["Zn", "1f", 0.5, 0.5, 0], ["In", "1d", 0.5, 0, 0.5]], "relaxed_in": "r²SCAN", "starting_structure": "a calculated one from the Alexandria database", "slab": {"atoms": 16, "thickness_A": 16.7, "surface_cell": {"a": 4.33, "b": 4.34, "gamma": 90.0}}}, "ground_state": {"method": "r²SCAN", "program": "dft", "energy_above_hull_meV_per_atom": 24, "magnetic_order": "none"}, "run_times": {"this_property": ["The learned potential PET-OMat, first guess at the structure, which DFT may not use (4 atoms): 8 s on 4 vCPUs (Intel Xeon).", "The learned potential PET-OMat, screening and relaxations of candidate slabs, 3 runs (at most 112 atoms): from 18 s (1 face) to 92 s (12 faces) on 16 vCPUs, summing to 2.3 min.", "r²SCAN relaxation in a fixed cell, 3 runs (16 atoms, 81 k-points, cell with vacuum, 4 steps): 20 to 40 s each on 16 vCPUs, summing to 81 s.", "r²SCAN single point, 3 runs (16 atoms, 169 k-points, cell with vacuum): 20 to 24 s each on 16 vCPUs (AMD EPYC), summing to 65 s.", "r²SCAN single point, 3 runs (4 atoms): from 18 s (2,535 k-points) to 22 s (2,704 k-points) on 4 vCPUs, summing to 59 s.", "Together these used 80 vCPU-minutes.", "These runs were for 3 cuts of its faces together."]}}